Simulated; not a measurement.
{"material": "RbCu4Se3", "space_group": "P4/mmm (123)", "method": "Plane-wave PAW DFT in our DFT code, on a perfect, fully ordered crystal, which may really be disordered, or stable only at another pressure or temperature. The main method, r²SCAN, relaxed it at 0 K within its space group, and searched its primitive cell for a lower electronic or magnetic state. Its Fermi surface is in r²SCAN, PBEsol, LAK (the meta-GGA of Lebeda, Aschebrock and Kümmel), HSE06 and r²SCAN with spin–orbit coupling, all from that structure and any moments, with no further search. Spin–orbit coupling is left out unless it's named. The interpolated bands were cut into sheets at a row of energies, for a thermal mean at 295 K, and Chambers's formula was summed over the electrons' semiclassical orbits on them, without magnetic breakdown. Except in any section on phonons, the scattering isn't calculated. Every state is assumed to have either the same mean free path λ or the same relaxation time, whose size then cancels from the weak-field Hall coefficient.", "definitions": "The Hall tensor R is that of E = (R B) × J, and is negative for electrons. Its mean is a third of its trace. The Hall density is 1/|eR|, from that mean, and counts the carriers only for a single round pocket. ρλ is the resistivity times an equal path, and its mean is that of the mean conductivity. The Hall mobility is the size of the mean R over the mean resistivity, so in an anisotropic metal it mixes directions. It's left out where the anisotropy is extreme, or puts it above the mobility for every choice of axes. The ballistic conductance is per area of the named plane. x lies along a, y in the plane of a and b, and z at right angles to both.", "tests": "Our tests, as shares of a Hall tensor's largest component (or of 0.5e-10 m³/C, if that is more), for assumed scattering: in the main method, finer meshes and sheets moved about 4,000 metals' tensors at 0 K by a median 0.3%, about one in 100 by over 10%, and the worst by 56%. Our own sum over the triangles stands in for the orbits where the usual sheets failed, where ρλ differs over tenfold between directions, or where the tensors at 0 and 295 K lie very far apart. In PBEsol, VASP with BoltzTraP2 repeated 131 cells of up to 8 atoms within a median 2.5% for equal paths and 5% for equal times, though a tenth were over about 20% off, and the worst 73%. The finer settings moved the mean transverse magnetoresistance at 100 T nm by a median 0.3% of itself and up to 20%, where it's over 0.001%. HSE06's k-mesh is twice as coarse as the others', and neither it nor the phonons' meshes were tested.", "lab_check": "Our Hall coefficients missed their lab check, which was fixed beforehand for equal paths. In 15 nonmagnetic compounds at room temperature, two of them silicides and none an aluminide, the main method's differed from the measured ones by a median 59%, with one sign wrong, and 5 of 14 elements' signs were wrong too. For equal times the compounds' differed by 57%, with no sign wrong. With the phonons' own scattering they differed by 39%, with no sign wrong, in the 14 that gave a value. Most of the measurements are of films or were read off figures, and three doubtful ones were left out. Other studies of three of our worst misses, which we looked for only afterwards, differ from those used by up to tenfold and lie nearer to ours, so these figures may overstate our errors up to twofold.", "series": ["Crystals in P4/mmm with 4 Cu, 1+2 Se and 1 X in the primitive cell: Hall coefficients"], "doubts": ["Some of these results are doubtful; see the notes after them."], "with_the_phonons'_scattering": "Its phonons weren't calculated, so its stability is unchecked too.", "Hall_coefficient_at_295_K_for_assumed_scattering_1e-10_m3_C": {"r²SCAN": {"equal_mean_free_paths": {"field along a": 13.9, "field along c": 7.29, "mean": 11.7}, "equal_relaxation_times": {"field along a": 12.0, "field along c": 3.3, "mean": 9.11}}, "PBEsol": {"equal_mean_free_paths": {"field along a": 15.2, "field along c": 6.69, "mean": 12.3}, "equal_relaxation_times": {"field along a": 13.6, "field along c": 2.65, "mean": 9.95}}, "LAK": {"equal_mean_free_paths": {"field along a": 13.4, "field along c": 7.53, "mean": 11.5}, "equal_relaxation_times": {"field along a": 11.6, "field along c": 3.7, "mean": 8.99}}, "HSE06": {"equal_mean_free_paths": {"field along a": 12.9, "field along c": 8.04, "mean": 11.3}, "equal_relaxation_times": {"field along a": 11.3, "field along c": 4.66, "mean": 9.08}}, "r²SCAN with spin–orbit coupling": {"equal_mean_free_paths": {"field along a": 14.5, "field along c": 7.44, "mean": 12.1}, "equal_relaxation_times": {"field along a": 11.5, "field along c": 3.51, "mean": 8.85}}}, "its_mean_for_equal_paths": {"sign": "All 5 methods with a value have it positive, though they share that assumption.", "range_across_methods_1e-10_m3_C": 1.0, "as_percent_of_their_mean_size": 8.5}, "from_that_mean": {"r²SCAN": {"sign": "as of holes", "Hall_density_1e22_per_cm3": 0.534, "Hall_density_per_atom": 0.108, "Hall_mobility_for_each_nm_of_path_cm2_V_s": 3.51}, "PBEsol": {"sign": "as of holes", "Hall_density_1e22_per_cm3": 0.506, "Hall_density_per_atom": 0.102, "Hall_mobility_for_each_nm_of_path_cm2_V_s": 3.69}, "LAK": {"sign": "as of holes", "Hall_density_1e22_per_cm3": 0.544, "Hall_density_per_atom": 0.11, "Hall_mobility_for_each_nm_of_path_cm2_V_s": 3.44}, "HSE06": {"sign": "as of holes", "Hall_density_1e22_per_cm3": 0.554, "Hall_density_per_atom": 0.112, "Hall_mobility_for_each_nm_of_path_cm2_V_s": 3.33}, "r²SCAN with spin–orbit coupling": {"sign": "as of holes", "Hall_density_1e22_per_cm3": 0.514, "Hall_density_per_atom": 0.103, "Hall_mobility_for_each_nm_of_path_cm2_V_s": 3.61}}, "by_band_in_r²SCAN_for_equal_paths": {"about": "The bands near the Fermi level, upwards in energy, but for those with next to no part. Two that a screw axis sticks together on a face of the zone count as one.", "bands": [{"percent_of_the_conductivity": 12.2, "part_of_the_mean_Hall_coefficient_1e-10_m3_C": 7.38}, {"percent_of_the_conductivity": 31.5, "part_of_the_mean_Hall_coefficient_1e-10_m3_C": 3.02}, {"percent_of_the_conductivity": 56.3, "part_of_the_mean_Hall_coefficient_1e-10_m3_C": 1.28}]}, "magnetoresistance": {"about": "The rise of the resistivity in a field, in % and to no finer than 0.001, for equal paths. It depends only on the field times the path. A mean is over fields and currents along x, y and z. These values have no lab check.", "transverse_mean": {"r²SCAN": {"100 T nm": 0.79, "1000 T nm": 34.0}, "PBEsol": {"100 T nm": 0.95, "1000 T nm": 43.0}, "LAK": {"100 T nm": 0.75, "1000 T nm": 32.0}, "HSE06": {"100 T nm": 0.59, "1000 T nm": 28.0}, "r²SCAN with spin–orbit coupling": {"100 T nm": 0.74, "1000 T nm": 34.0}}, "longitudinal_mean": {"r²SCAN": {"100 T nm": 0.24, "1000 T nm": 3.3}, "PBEsol": {"100 T nm": 0.33, "1000 T nm": 4.8}, "LAK": {"100 T nm": 0.22, "1000 T nm": 3.0}, "HSE06": {"100 T nm": 0.15, "1000 T nm": 2.0}, "r²SCAN with spin–orbit coupling": {"100 T nm": 0.2, "1000 T nm": 3.0}}, "in_r²SCAN_at_100_T_nm": {"field along x": {"current along x": 0.07, "current along y": 0.2, "current along z": 1.3}, "field along y": {"current along x": 0.2, "current along y": 0.07, "current along z": 1.3}, "field along z": {"current along x": 0.82, "current along y": 0.82, "current along z": 0.58}}}, "Fermi_surface": {"r²SCAN": {"rho_lambda_1e-16_ohm_m2": {"along a": 24.2, "along c": 132.0, "mean": 33.3}, "mean_speed_1e5_m_s": 3.32, "ballistic_conductance_1e15_S_m2": {"(001)": 0.0841, "(100)": 0.277, "(110)": 0.261, "(101)": 0.264, "(111)": 0.255}}, "PBEsol": {"rho_lambda_1e-16_ohm_m2": {"along a": 24.1, "along c": 150.0, "mean": 33.4}, "mean_speed_1e5_m_s": 3.37, "ballistic_conductance_1e15_S_m2": {"(001)": 0.0804, "(100)": 0.28, "(110)": 0.263, "(101)": 0.264, "(111)": 0.256}}, "LAK": {"rho_lambda_1e-16_ohm_m2": {"along a": 24.4, "along c": 124.0, "mean": 33.3}, "mean_speed_1e5_m_s": 3.25, "ballistic_conductance_1e15_S_m2": {"(001)": 0.0862, "(100)": 0.275, "(110)": 0.26, "(101)": 0.263, "(111)": 0.254}}, "HSE06": {"rho_lambda_1e-16_ohm_m2": {"along a": 24.7, "along c": 133.0, "mean": 33.9}, "mean_speed_1e5_m_s": 4.46, "ballistic_conductance_1e15_S_m2": {"(001)": 0.0784, "(100)": 0.271, "(110)": 0.258, "(101)": 0.259, "(111)": 0.252}}, "r²SCAN with spin–orbit coupling": {"rho_lambda_1e-16_ohm_m2": {"along a": 24.4, "along c": 140.0, "mean": 33.6}, "mean_speed_1e5_m_s": 3.26, "ballistic_conductance_1e15_S_m2": {"(001)": 0.0797, "(100)": 0.277, "(110)": 0.258, "(101)": 0.263, "(111)": 0.252}}}, "at_0_K": {"Hall_coefficient_1e-10_m3_C": {"r²SCAN": {"equal_mean_free_paths": {"field along a": 14.4, "field along c": 8.44, "mean": 12.4}, "equal_relaxation_times": {"field along a": 12.3, "field along c": 3.58, "mean": 9.37}}}, "largest_change_of_a_component_with_finer_meshes_and_sheets_in_r²SCAN": {"equal_mean_free_paths": {"1e-10_m3_C": 0.089, "percent_of_the_largest_component": 0.6}, "equal_relaxation_times": {"1e-10_m3_C": 0.062, "percent_of_the_largest_component": 0.5}}}, "copper_calculated_likewise": {"Hall_coefficient_at_295_K_1e-10_m3_C": {"with_the_phonons'_scattering": {"r²SCAN": -0.399, "PBEsol": -0.389, "RPBE": -0.477}, "equal_mean_free_paths": {"r²SCAN": -0.357, "PBEsol": -0.358, "LAK": -0.35, "HSE06": -0.375}, "equal_relaxation_times": {"r²SCAN": -0.452, "PBEsol": -0.453, "LAK": -0.444, "HSE06": -0.472}}, "transverse_magnetoresistance_at_100_T_nm_percent": {"r²SCAN": 0.027, "PBEsol": 0.027, "LAK": 0.027, "HSE06": 0.028}}, "structure_in_r²SCAN": {"conventional_cell": {"lengths_A": [4.0134, 4.0134, 9.9965], "angles_deg": [90.0, 90.0, 90.0]}, "primitive_vectors_A": [[4.0134, 0.0, 0.0], [0.0, 4.0134, 0.0], [0.0, 0.0, 9.9965]], "fractional_sites": [["Rb", 0.0, 0.0, 0.0], ["Cu", 0.0, 0.5, 0.344], ["Cu", 0.5, 0.0, 0.344], ["Cu", 0.0, 0.5, 0.656], ["Cu", 0.5, 0.0, 0.656], ["Se", 0.0, 0.0, 0.5], ["Se", 0.5, 0.5, 0.2097], ["Se", 0.5, 0.5, 0.7903]]}, "notes_on_the_results": {"doubts": ["In HSE06 the program warned of a possible lower state, with a gap or unpaired spins, though true metals can get that warning too. None was searched for.", "In r²SCAN its ρλ differs 5.5-fold between directions, so a polycrystal's Hall coefficient can lie far from this mean."]}, "run_times": ["r²SCAN relaxation of the crystal, with a search for lower electronic states, in our DFT code (8 atoms): 134 s on 32 vCPUs (Intel Xeon).", "r²SCAN Fermi sheets at 295 K, with their orbits in a magnetic field, in our DFT code (8 atoms): 130 s on 16 vCPUs (Intel Xeon).", "r²SCAN Fermi sheets at 0 K, with their orbits in a magnetic field, in our DFT code, 2 runs (8 atoms): 19 to 50 s each on 16 vCPUs (Intel Xeon).", "PBEsol Fermi sheets at 295 K, with their orbits in a magnetic field, in our DFT code (8 atoms): 51 s on 16 vCPUs (AMD EPYC).", "LAK Fermi sheets at 295 K, with their orbits in a magnetic field, in our DFT code (8 atoms): 39 s on 16 vCPUs (AMD EPYC).", "HSE06 Fermi sheets at 295 K, with their orbits in a magnetic field, in our DFT code (8 atoms): 55 s on 16 vCPUs (Intel Xeon).", "r²SCAN with spin–orbit coupling Fermi sheets at 295 K, with their orbits in a magnetic field, in our DFT code (8 atoms): 60 s on 16 vCPUs (AMD EPYC)."]}